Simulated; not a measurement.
{"material": "amorphous SiO₂/largely crystalline HfO₂ with an oxide layer of 75% V and 25% Lu", "family": "dipole layers between amorphous silica and largely crystalline hafnia", "design": {"dopant": "Lu", "codopant": "V", "share": 75}, "added_cations_1e14_per_cm2": {"Lu": 1.81, "V": 5.44}, "method": "Learned potentials made this structure. NEP89 quenched the two films, and PET-MAD relaxed them, and then, with every mass set to 25 u, melted the middle of the stack at 5000 K, held it at 3200 K for 4.5 ps, cooled it to 1400 K in 9 ps and then to 100 K, and relaxed it. r²SCAN at 500 eV (PAW, Γ point, dipole correction) then relaxed it for up to 12 steps, towards 0.12 eV/Å. Atoms tagged 0 stayed where the potentials put them, and those tagged 2 moved as one body. The undoped stacks' and crystalline oxides' values were calculated beforehand in the DFT code, with the same PAW files. A threshold shift is the vacuum step of a blank, which is the same stack with a layer of HfO₂, less this stack's.", "check_against_measurements": "This method missed its check: for six elements, differences between mean shifts were 0.32 V off, where 0.25 was allowed and predicting no change gives 0.44. That supports a large change's direction, and not its size. The other quantities are unchecked. No measured shift was compared for Lu. No measured shift was compared for V.", "limits": "There is no silicon channel, gate metal or fixed charge, and the layer was put at the interface by hand. The potentials have no explicit long-range electrostatics. PET-MAD's energies favour large dipoles more than r²SCAN's do, so it probably exaggerates differences between layers. The slab's free faces can set its gap. The melt's height is fixed by an assumed volume for each oxide, which the added thickness mostly repeats.", "note": "This is one small glass. Its step scatters from glass to glass by 0.6 to 1.2 V, depending on the layer, so only the mean of many is a prediction. A state's shares are as the DFT code divides it among the atoms, and another division would give other shares.", "zero_of_the_shifts": "The blank only adds HfO₂ to HfO₂, which should shift nothing, yet its vacuum step lies 0.26 ± 0.05 V from that of the stack with no layer, for an unknown cause. So the zero of these shifts is unsure by about that much, and those from the blank were mostly more negative than the measured ones. This layer's mean shift is negative from the blank and positive from the stack with no layer, so the calculation doesn't show which way it moves a threshold.", "threshold_shift_of_all_cells_V": {"mean": -0.112, "standard_error": 0.066, "cells": 127, "mean_from_the_stack_with_no_layer": 0.15}, "r2SCAN": {"vacuum_step_hafnia_less_silica_eV": -1.367, "slab_gap_eV": 1.848, "highest_filled_state_shares": {"O": 0.93, "Si": 0.03, "Hf": 0.01, "V": 0.01, "Lu": 0.02}, "lowest_empty_state_shares": {"O": 0.24, "Si": 0.01, "Hf": 0.0, "V": 0.74, "Lu": 0.0}, "threshold_shift_V": -0.134, "largest_force_left_eV_per_angstrom": 0.081, "dopants": {"Lu": {"effective_coordination_number": 6.01, "oxygen_bond_angstrom": 2.221, "share_of_its_oxygens_on_Si": 0.45, "share_of_its_oxygens_on_Hf": 0.09}, "V": {"effective_coordination_number": 4.25, "oxygen_bond_angstrom": 1.742, "share_of_its_oxygens_on_Si": 0.32, "share_of_its_oxygens_on_Hf": 0.4}}, "Si_O_Si_bridges": 40, "oxygens_on_one_Si": 16, "O_O_bonds": 0}, "structure_from_the_learned_potentials": {"cell_angstrom": [10.5, 10.5, 30.0], "elements": "O Si O O O O Si O O O Si O O O Si O O Si O Si O Si O O O Si O Si Si O Si Si O O O O Si O O O O O Si O O O O O Si Si Si Si O O O O O O O O Si O O Si Si Si O O Si O Si O O Hf O Hf Hf Hf Hf O Hf O Hf Hf O O Hf O Hf O Hf O Hf O O Hf O O O Hf O Hf O O O O O O O O O O Hf O O O O O O O O O O O Hf Hf Hf O Hf O O Hf O O O O Hf O Hf O Hf O O O V V O O Lu O O V O V O O V O O O O O O O O V O Lu O O", "tags": "01010000100110100100010101110100001000111101111011010101101111101001001111221122122112121211222211111221222112212122211112221221111212111222212111111111111111111111111111", "positions_angstrom": [[2.121, 7.28, 5.366], [5.945, 8.987, 10.002], [10.264, 1.556, 8.101], [10.48, 9.188, 15.259], [2.691, 8.242, 7.856], [8.355, 8.876, 6.921], [4.831, 10.38, 6.25], [0.05, 10.174, 6.141], [6.76, 1.37, 12.624], [6.27, 8.581, 8.489], [0.687, 0.964, 6.878], [1.719, 9.273, 10.9], [1.573, 2.801, 10.048], [10.127, 7.461, 5.738], [0.951, 7.89, 11.26], [0.096, 8.623, 8.153], [5.405, 4.219, 6.516], [5.391, 4.922, 10.259], [1.073, 3.748, 7.706], [0.381, 2.865, 8.861], [3.674, 9.359, 5.672], [8.27, 3.448, 10.429], [3.021, 3.514, 5.843], [7.054, 8.196, 10.945], [0.8, 4.905, 5.383], [2.993, 1.064, 13.374], [7.964, 8.559, 13.226], [6.178, 8.624, 17.72], [0.868, 6.426, 5.95], [4.16, 3.802, 10.494], [1.425, 3.586, 6.131], [3.498, 0.993, 8.473], [4.831, 1.484, 5.776], [4.603, 10.494, 7.843], [6.153, 0.051, 10.364], [6.742, 6.724, 6.759], [9.913, 8.779, 6.691], [4.023, 2.496, 8.075], [3.316, 0.655, 10.013], [2.076, 4.706, 11.832], [8.577, 10.323, 11.369], [6.941, 4.321, 10.229], [6.857, 8.356, 7.003], [2.344, 5.373, 14.47], [6.637, 2.252, 15.568], [9.595, 3.672, 9.509], [5.295, 6.018, 11.398], [1.055, 6.288, 7.569], [1.601, 5.617, 13.065], [7.495, 5.736, 15.839], [1.317, 7.613, 8.459], [8.435, 8.759, 11.726], [0.813, 2.128, 5.728], [9.849, 8.069, 11.363], [2.126, 0.716, 7.62], [3.416, 10.312, 12.439], [2.941, 2.358, 12.403], [6.137, 9.443, 6.007], [7.823, 1.936, 10.174], [1.304, 7.017, 9.948], [3.241, 9.824, 10.935], [8.188, 4.663, 14.751], [4.122, 0.823, 14.56], [5.452, 5.758, 7.13], [7.313, 0.82, 11.186], [3.242, 7.932, 6.338], [4.287, 6.706, 6.523], [4.391, 8.746, 10.487], [4.372, 2.923, 6.532], [5.309, 5.519, 8.736], [2.71, 3.387, 11.132], [1.57, 7.174, 12.572], [9.897, 6.972, 19.087], [8.103, 5.759, 18.99], [2.523, 3.439, 22.612], [4.273, 4.853, 23.098], [3.812, 5.814, 18.829], [9.401, 3.11, 20.459], [4.273, 10.101, 23.112], [6.027, 5.965, 22.818], [6.018, 8.244, 20.606], [9.522, 3.436, 22.616], [0.773, 4.851, 23.098], [2.502, 8.454, 20.514], [2.568, 9.803, 19.045], [2.523, 0.713, 22.816], [9.555, 8.439, 20.522], [4.272, 8.727, 24.584], [4.204, 0.596, 19.408], [7.769, 3.478, 24.571], [5.986, 3.371, 20.368], [8.492, 6.035, 17.051], [9.524, 2.185, 24.2], [2.522, 8.687, 22.628], [4.27, 3.481, 24.569], [0.774, 10.099, 23.112], [7.591, 1.987, 20.58], [7.787, 7.256, 20.498], [0.747, 2.144, 20.61], [0.787, 0.622, 19.173], [5.811, 9.577, 19.059], [7.775, 4.851, 23.102], [0.773, 6.285, 24.629], [7.741, 9.79, 20.892], [4.274, 1.042, 24.629], [6.02, 3.441, 22.614], [6.021, 8.689, 22.629], [0.86, 4.682, 21.046], [7.735, 4.588, 20.952], [0.774, 1.041, 24.63], [0.776, 3.48, 24.569], [9.58, 9.783, 19.057], [2.523, 7.432, 24.208], [4.26, 4.657, 20.959], [7.779, 6.285, 24.632], [9.523, 0.708, 22.821], [6.025, 0.714, 22.818], [2.088, 7.025, 19.024], [6.181, 5.001, 16.376], [2.106, 4.687, 19.025], [0.798, 9.818, 20.927], [9.524, 5.963, 22.814], [9.521, 8.685, 22.627], [4.273, 6.286, 24.628], [5.744, 3.241, 17.137], [7.772, 10.099, 23.114], [6.024, 2.189, 24.199], [9.427, 1.723, 18.883], [2.589, 3.249, 20.433], [4.57, 3.911, 18.687], [4.258, 9.777, 21.018], [2.524, 2.19, 24.198], [0.906, 0.513, 17.034], [2.522, 5.966, 22.813], [9.81, 4.614, 19.184], [5.922, 1.543, 18.503], [7.837, 0.488, 19.191], [7.774, 1.04, 24.634], [9.525, 7.432, 24.208], [0.773, 8.727, 24.584], [6.025, 7.434, 24.209], [4.376, 2.04, 20.763], [7.768, 8.725, 24.585], [4.269, 7.276, 20.313], [0.75, 5.928, 19.713], [1.199, 10.284, 15.549], [2.596, 1.777, 18.967], [8.756, 3.521, 12.015], [6.131, 7.051, 13.009], [6.195, 7.162, 18.465], [7.567, 9.336, 17.322], [8.88, 4.828, 13.168], [8.046, 6.021, 12.468], [4.438, 9.584, 15.12], [7.152, 7.127, 15.112], [8.595, 0.681, 14.623], [3.888, 5.187, 15.379], [3.759, 6.134, 16.85], [7.063, 4.011, 18.636], [0.036, 5.253, 13.37], [4.072, 3.574, 15.896], [0.784, 7.216, 21.027], [4.946, 5.635, 14.185], [6.337, 10.101, 14.914], [1.557, 0.877, 14.156], [7.033, 1.093, 14.393], [2.693, 9.398, 15.58], [8.323, 8.995, 15.282], [4.962, 8.9, 16.694], [4.62, 8.456, 13.968]]}, "structure_after_r2SCAN": {"cell_angstrom": [10.5, 10.5, 30.0], "elements": "O Si O O O O Si O O O Si O O O Si O O Si O Si O Si O O O Si O Si Si O Si Si O O O O Si O O O O O Si O O O O O Si Si Si Si O O O O O O O O Si O O Si Si Si O O Si O Si O O Hf O Hf Hf Hf Hf O Hf O Hf Hf O O Hf O Hf O Hf O Hf O O Hf O O O Hf O Hf O O O O O O O O O O Hf O O O O O O O O O O O Hf Hf Hf O Hf O O Hf O O O O Hf O Hf O Hf O O O V V O O Lu O O V O V O O V O O O O O O O O V O Lu O O", "tags": "01010000100110100100010101110100001000111101111011010101101111101001001111221122122112121211222211111221222112212122211112221221111212111222212111111111111111111111111111", "positions_angstrom": [[2.121, 7.28, 5.366], [5.966, 8.964, 10.004], [10.264, 1.556, 8.101], [10.592, 9.096, 15.147], [2.691, 8.242, 7.856], [8.355, 8.876, 6.921], [4.831, 10.38, 6.25], [0.05, 10.174, 6.141], [6.886, 1.34, 12.595], [6.27, 8.581, 8.489], [0.687, 0.964, 6.878], [1.748, 9.27, 10.889], [1.578, 2.791, 10.045], [10.127, 7.461, 5.738], [1.004, 7.88, 11.255], [0.096, 8.623, 8.153], [5.405, 4.219, 6.516], [5.401, 4.904, 10.244], [1.073, 3.748, 7.706], [0.381, 2.865, 8.861], [3.674, 9.359, 5.672], [8.278, 3.428, 10.393], [3.021, 3.514, 5.843], [7.109, 8.157, 10.892], [0.8, 4.905, 5.383], [3.066, 1.066, 13.345], [7.989, 8.581, 13.164], [6.26, 8.58, 17.626], [0.868, 6.426, 5.95], [4.186, 3.782, 10.469], [1.425, 3.586, 6.131], [3.498, 0.993, 8.473], [4.831, 1.484, 5.776], [4.603, 10.494, 7.843], [6.179, 0.019, 10.389], [6.742, 6.724, 6.759], [9.913, 8.779, 6.691], [4.023, 2.496, 8.075], [3.336, 0.654, 10.012], [2.125, 4.706, 11.801], [8.644, 10.291, 11.269], [6.948, 4.297, 10.219], [6.857, 8.356, 7.003], [2.393, 5.353, 14.436], [6.751, 2.228, 15.501], [9.598, 3.689, 9.482], [5.317, 6.007, 11.373], [1.055, 6.288, 7.569], [1.65, 5.612, 13.033], [7.578, 5.674, 15.765], [1.317, 7.613, 8.459], [8.483, 8.738, 11.667], [0.813, 2.128, 5.728], [9.903, 8.036, 11.372], [2.126, 0.716, 7.62], [3.452, 10.301, 12.421], [2.997, 2.358, 12.381], [6.137, 9.443, 6.007], [7.841, 1.916, 10.107], [1.329, 7.008, 9.941], [3.27, 9.816, 10.92], [8.274, 4.603, 14.68], [4.227, 0.83, 14.502], [5.452, 5.758, 7.13], [7.379, 0.796, 11.137], [3.242, 7.932, 6.338], [4.287, 6.706, 6.523], [4.415, 8.728, 10.484], [4.372, 2.923, 6.532], [5.309, 5.519, 8.736], [2.737, 3.377, 11.107], [1.65, 7.171, 12.556], [9.972, 6.928, 18.988], [8.175, 5.706, 18.907], [2.588, 3.384, 22.503], [4.339, 4.798, 22.989], [3.885, 5.76, 18.762], [9.468, 3.057, 20.353], [4.338, 10.046, 23.002], [6.093, 5.91, 22.709], [6.094, 8.2, 20.506], [9.587, 3.38, 22.507], [0.838, 4.796, 22.989], [2.58, 8.408, 20.403], [2.646, 9.747, 18.932], [2.588, 0.658, 22.706], [9.621, 8.388, 20.416], [4.337, 8.672, 24.474], [4.28, 0.544, 19.296], [7.834, 3.423, 24.462], [6.058, 3.316, 20.269], [8.572, 5.968, 16.976], [9.589, 2.13, 24.091], [2.588, 8.632, 22.519], [4.335, 3.426, 24.46], [0.839, 10.044, 23.002], [7.653, 1.935, 20.469], [7.855, 7.207, 20.397], [0.821, 2.103, 20.499], [0.858, 0.576, 19.081], [5.889, 9.528, 18.957], [7.84, 4.796, 22.992], [0.838, 6.23, 24.52], [7.809, 9.738, 20.784], [4.339, 0.987, 24.519], [6.086, 3.386, 22.505], [6.086, 8.634, 22.519], [0.912, 4.629, 20.936], [7.808, 4.533, 20.846], [0.839, 0.986, 24.521], [0.841, 3.425, 24.46], [9.651, 9.733, 18.958], [2.589, 7.377, 24.098], [4.328, 4.615, 20.845], [7.844, 6.23, 24.523], [9.588, 0.653, 22.711], [6.09, 0.658, 22.709], [2.162, 6.972, 18.937], [6.263, 4.935, 16.281], [2.174, 4.635, 18.935], [0.871, 9.765, 20.816], [9.59, 5.908, 22.705], [9.587, 8.63, 22.518], [4.338, 6.231, 24.518], [5.796, 3.196, 17.044], [7.837, 10.044, 23.004], [6.089, 2.134, 24.09], [9.5, 1.676, 18.791], [2.671, 3.186, 20.318], [4.615, 3.842, 18.595], [4.329, 9.728, 20.904], [2.589, 2.135, 24.088], [0.959, 0.456, 16.944], [2.587, 5.91, 22.704], [9.885, 4.56, 19.084], [5.985, 1.481, 18.373], [7.912, 0.437, 19.084], [7.839, 0.985, 24.524], [9.59, 7.376, 24.098], [0.839, 8.672, 24.474], [6.09, 7.379, 24.1], [4.456, 1.986, 20.65], [7.834, 8.67, 24.476], [4.351, 7.232, 20.211], [0.819, 5.872, 19.625], [1.276, 10.231, 15.467], [2.669, 1.724, 18.864], [8.794, 3.472, 11.972], [6.191, 7.029, 12.965], [6.272, 7.117, 18.359], [7.652, 9.286, 17.234], [8.938, 4.795, 13.099], [8.11, 5.996, 12.406], [4.542, 9.582, 15.035], [7.258, 7.065, 15.031], [8.733, 0.636, 14.617], [3.943, 5.146, 15.315], [3.851, 6.084, 16.782], [7.118, 3.964, 18.548], [0.081, 5.252, 13.304], [4.131, 3.523, 15.797], [0.852, 7.163, 20.932], [5.008, 5.633, 14.139], [6.439, 10.083, 14.866], [1.634, 0.869, 14.131], [7.173, 1.06, 14.353], [2.797, 9.396, 15.503], [8.434, 8.935, 15.207], [5.053, 8.87, 16.596], [4.725, 8.473, 13.866]]}, "run_times": ["melt and quench of 2 cells with the learned potential PET-MAD, 64 runs (170 atoms): 2,165 to 5,495 s each on 4 vCPUs (AMD EPYC, Intel Xeon).", "r²SCAN relaxation, 128 runs (170 atoms): 115 to 897 s each on 16 vCPUs (AMD EPYC, Intel Xeon).", "HSE06 single point, 4 runs (170 atoms): 672 to 1,406 s each on 16 vCPUs (AMD EPYC, Intel Xeon)."]}